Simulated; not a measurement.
{"formula": "NiRu4Ir4", "space_group": "I4/mmm", "property": "plasma frequency and Fermi velocity", "method": {"name": "r²SCAN", "program": "The DFT code and BoltzTraP2 26.3.1", "known_error": "In our tests on 28 metals, its plasma frequencies missed the measured ones by 13% in the median and were mostly too high, most of all in the magnets Fe and FeSn, at 1.7 and 2.6 times the measured."}, "notes": ["BoltzTraP2 interpolated the bands from 2730 irreducible k-points. The sums over the Fermi surface are at 300 K, without spin–orbit coupling. The plasma frequency is Drude's, unscreened. All electrons are taken to have one mean free path λ, which isn't calculated. Correlations that make electrons heavier are left out."], "values": {"plasma_frequency_eV": 5.34, "rms_fermi_velocity_1e5_m_per_s": 4.45, "resistivity_times_mean_free_path_1e-16_ohm_m2": 8.41, "lowest_plasma_frequency_eV": 4.94, "highest_plasma_frequency_eV": 6.08, "resistivity_times_mean_free_path_along_best_axis_1e-16_ohm_m2": 6.46, "resistivity_times_mean_free_path_along_worst_axis_1e-16_ohm_m2": 9.91}, "structure": {"cell": {"a": 8.04, "c": 3.774}, "sites": [["Ni", "2a", 0, 0, 0], ["Ru", "8i", 0.3391, 0, 0], ["Ir", "8h", 0.3325, 0.3325, 0]], "relaxed_in": "r²SCAN", "starting_structure": "a calculated one from the Alexandria database"}, "ground_state": {"method": "r²SCAN", "program": "dft", "energy_above_hull_meV_per_atom": 47, "magnetic_order": "none"}, "notes_on_the_results": {"notes": ["The plasma frequency is 4.94 eV in the ab plane and 6.08 along c, with a root mean square of 5.34. On their own k-mesh, these sums have 0.75 states per eV and atom at the Fermi level.", "The resistivity times λ is 9.91 × 10⁻¹⁶ Ω m² in the ab plane and 6.46 along c, with a harmonic mean of 8.41."]}, "run_times": {"this_property": ["r²SCAN single point with band energies, 2 runs (9 atoms, 375 k-points): 23 s (bands at 78 k-points) and 32 s (bands at 159 k-points) on 4 vCPUs (Intel Xeon).", "r²SCAN single point with band energies, 9 runs (9 atoms, 375 k-points): from 10 s (bands at 997 k-points) to 32 s (bands at 430 k-points) on 16 vCPUs, summing to 3.0 min.", "BoltzTraP2, band interpolation and Boltzmann transport, 5 runs (9 atoms, 10 bands): from 5 s (78 irreducible k-points) to 60 s (2,730 irreducible k-points) on 4 vCPUs (AMD EPYC), summing to 89 s.", "Together these used 57 vCPU-minutes."]}}